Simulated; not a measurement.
{"formula": "Ti3AlC2", "space_group": "P6_3/mmc", "property": "the thermal expansion, the Grüneisen parameter, and the volume and bulk modulus when warm", "method": {"name": "quasi-harmonic phonons, starting from the crystal as relaxed in r²SCAN", "program": "The DFT code; the learned potential PET-OMAD; the learned potential PET-MAD; the learned potential PET-OMat", "settings": {"functional": "PBEsol", "axes": false}, "run_in": "PBEsol", "by_quantity": ["bulk modulus: PBEsol, Reuss's bound at 300 K, on the crystal relaxed again in that", "Grüneisen parameter: PBEsol, quasi-harmonic to first order, at 300 K, on the crystal relaxed again in that", "heat capacity: PBEsol, quasi-harmonic to first order, at constant pressure, with the electrons' part, if any, at 300 K, on the crystal relaxed again in that", "linear thermal expansion: PBEsol, quasi-harmonic to first order, at 300 K, on the crystal relaxed again in that; a mean over directions", "mean linear thermal expansion: PBEsol, quasi-harmonic to first order, on the crystal relaxed again in that; a mean over directions"], "in_general": "Phonons at a few wavevectors are calculated with the crystal pulled and pushed, after relaxing it in the chosen functional. Grüneisen's relation gives the expansion, at the volume of 0 K. Further anharmonicity and magnetic disorder are left out. For 50 simple crystals at 300 K, PBEsol and r²SCAN were typically 5–10% off measurement, and one time in ten a quarter off (Adachi, 2009; Corruccini and Gniewek, 1961; others). The DFT code gives the forces and stresses. Our own scripts take the compliance and the phonons by finite differences, and sum over the modes. Learned potentials, on structures that they relaxed, usually guide the choice of wavevectors and swelling.", "caveats": ["Learned potentials only chose its wavevectors and screened its stability.", "This first-order formula was chosen here over the full quasi-harmonic one because it matched measured expansions better, and this crystal may have been among those compared."]}, "values": {"mean_linear_thermal_expansion_at_300_K_by_PBEsol_in_10⁻⁶/K": 6.4, "mean_linear_thermal_expansion_from_300_to_1000_K_by_PBEsol_in_10⁻⁶/K": 7.7, "mean_Grüneisen_parameter_at_300_K_by_PBEsol": 1.25, "thermal_pressure_coefficient_at_300_K_by_PBEsol_in_MPa/K": 3.12, "Reuss_bulk_modulus_at_300_K_by_PBEsol_in_GPa": "160.7 (and 166.7 at 0 K without vibrations)", "heat_capacity_at_constant_pressure_at_300_K_by_PBEsol_in_J/(K·mol_of_atoms)": 18.9, "volume_at_300_K_with_vibrations_by_PBEsol_in_Å³_per_atom": "12.54 (and 12.43 without them)", "mean_linear_thermal_expansion_at_300_K_in_the_full_quasi-harmonic_approximation_by_PBEsol_in_10⁻⁶/K": 6.6, "share_of_the_positive_part_of_the_expansion_at_300_K_that_modes_with_a_negative_Grüneisen_parameter_cancel_by_PBEsol_in_%": 0}, "structure": {"cell": {"a": 3.069, "c": 18.631}, "sites": [["Ti", "2a", 0, 0, 0], ["Ti", "4f", "1/3", "2/3", 0.1271], ["Al", "2b", 0, 0, 0.25], ["C", "4f", "1/3", "2/3", 0.5694]], "relaxed_in": "r²SCAN", "starting_structure": "a calculated one from the Materials Project"}, "notes_on_the_results": {"notes": ["Thermal expansion, quasi-harmonic to first order, in the DFT code with PBEsol, after relaxing the crystal again in that method, to 12.43 Å³ per atom. The phonons are frozen waves at 2 special wavevectors, in supercells of up to 48 atoms, with the crystal pulled and pushed by up to 0.8%. The wavevectors were chosen by the learned potentials PET-OMAD and PET-MAD, which give 6.2 and 5.9 × 10⁻⁶/K for the mean coefficient, on structures that the potentials relaxed and DFT didn't. In our tests such a set typically missed a denser one's mean coefficient by 1%, and one time in ten by 4%.", "At 300 K the mean linear coefficient is 6.4 × 10⁻⁶/K. The mean coefficient is 2.2 at 100 K, 5.0 at 200 K, 7.1 at 400 K, 7.5 at 500 K, 8.0 at 700 K, 8.2 at 1000 K and 8.4 at 1300 K, and averages 7.7 from 300 to 1000 K. The modes and the stiffness are kept as at 0 K, so a real crystal's coefficient usually rises further when hot.", "At 300 K the coefficient is the mean Grüneisen parameter, 1.25, times the heat capacity, 2.49 J/(K cm³), over three times the bulk modulus, 162.7 GPa by Reuss's bound, all at the volume that zero-point motion gives at 0 K. The first two multiply to the thermal pressure coefficient, by which the pressure rises at fixed volume: 3.12 MPa/K. The full quasi-harmonic approximation, which lets the crystal soften as it swells and here, as a simplification, takes each frequency as a straight line in the strain, gives 6.6 × 10⁻⁶/K, which is no surer.", "The lowest third of the modes, at 212 cm⁻¹ on average and with 57% of their kinetic energy on Ti, have a Grüneisen parameter of 1.32, and add 2.7 × 10⁻⁶/K to the mean coefficient. For the middle third (322 cm⁻¹, 86% on Ti) those are 1.35 and 2.5, and for the highest (630 cm⁻¹, 93% on C) 1.00 and 1.1. In our test, a finer set of wavevectors typically moved such a parameter by under 0.1, but by up to 0.4, and a frequency by up to 6%. No mode at these wavevectors has a negative Grüneisen parameter.", "Zero-point motion changes the static crystal's volume by +0.65%, and warming to 300 K by a further +0.31%, which makes 12.54 Å³ per atom. That takes the bulk modulus from the static crystal's 166.7 GPa to 160.7. The heat capacity at 300 K is 18.8 J/(K·mol of atoms) at constant volume, and 18.9 at constant pressure. Of each, 0.2 is the electrons'.", "The calculated modes' frequencies follow, in cm⁻¹ at the volume of 0 K, with each one's Grüneisen parameter under an even pressure in brackets. At q = (1/4, 0, 1/2), which stands for 50.0% of the zone: 2 × 144 (1.45), 2 × 153 (0.87), 2 × 189 (1.36), 2 × 195 (1.33), 2 × 222 (1.52), 2 × 230 (1.34), 2 × 262 (1.22), 2 × 276 (1.32), 2 × 297 (1.14), 2 × 305 (1.84), 2 × 347 (1.51), 2 × 388 (1.16), 2 × 573 (1.07), 4 × 623 (0.99), 2 × 639 (1.01), 2 × 640 (0.98), 2 × 667 (0.95). At q = (1/4, 1/4, 1/2), which stands for 50.0% of the zone: 2 × 170 (1.19), 2 × 202 (1.73), 2 × 248 (1.15), 2 × 261 (1.55), 2 × 263 (1.14), 2 × 277 (1.48), 2 × 289 (1.21), 2 × 304 (1.25), 2 × 323 (1.48), 2 × 327 (1.42), 2 × 363 (1.29), 2 × 368 (1.00), 2 × 578 (1.08), 2 × 591 (1.03), 2 × 635 (1.02), 2 × 643 (0.97), 2 × 663 (0.96), 2 × 680 (0.98). Here q is in the reciprocal axes of the conventional cell.", "In DFT the crystal is stable at the wavevectors that were calculated, near the volume that zero-point motion gives it, and hasn't been tested elsewhere. The electrons are smeared by 0.25 eV, which can hide an instability that comes from states near the Fermi level. The crystal is stable throughout the zone in the learned potentials PET-OMAD, PET-MAD and PET-OMat, on structures that the potentials relaxed and DFT didn't. Left out are defects, melting and other changes of phase, and any anharmonicity beyond the modes' shift with strain."], "on_the_method": {"caveats": ["The wavevectors were chosen by the learned potentials PET-OMAD and PET-MAD, which give 6.2 and 5.9 × 10⁻⁶/K for the mean coefficient, on structures that the potentials relaxed and DFT didn't. In our tests such a set typically missed a denser one's mean coefficient by 1%, and one time in ten by 4%.", "For the middle third (322 cm⁻¹, 86% on Ti) those are 1.35 and 2.5, and for the highest (630 cm⁻¹, 93% on C) 1.00 and 1.1. In our test, a finer set of wavevectors typically moved such a parameter by under 0.1, but by up to 0.4, and a frequency by up to 6%."]}}, "run_times": {"this_calculation": ["PBEsol single point, 14 runs (12 atoms): from 3 s (128 k-points) to 8 s (588 k-points) on 4 vCPUs (AMD EPYC), summing to 1.8 min.", "PBEsol single point, 22 runs (48 atoms): from 24 s to 1.9 min (both of those: 54 k-points) on 16 vCPUs, summing to 15 min.", "PBEsol relaxation (12 atoms, 288 k-points, 6 steps): 9 s on 4 vCPUs (AMD EPYC).", "The learned potential PET-OMAD, relaxation, and quasi-harmonic phonons in supercells (12-atom unit cell): 83 s on 4 vCPUs (Intel Xeon).", "The learned potential PET-MAD, relaxation, and quasi-harmonic phonons in supercells (12-atom unit cell): 2.0 min on 4 vCPUs (Intel Xeon).", "The learned potential PET-OMat, relaxation, and quasi-harmonic phonons in supercells (12-atom unit cell): 85 s on 4 vCPUs (Intel Xeon).", "Together these used 4.5 vCPU-hours."]}}